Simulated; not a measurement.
{"formula": "La3SiO2N3", "space_group": "Fmm2", "property": "Raman spectrum", "method": {"name": "harmonic modes at Γ, from force constants, Born charges and Raman tensors by perturbation theory in r²SCAN, with Placzek's formula for a powder's areas at 532 nm and 300 K, off resonance", "program": "The DFT code, with our own scripts for the modes, their symmetries and their areas", "known_error": "In our tests on 40 insulators, half of 110 measured Raman lines were met within 1.4%, and nine in ten within 7%; the line of largest area was the one that is measured strongest in 8 of 10 crystals (whose spectra we took from memory), and no efficiency was set against a measured one."}, "notes": ["Strongest means of largest area. Widths aren't calculated, and a narrow line may stand taller.", "Only a few kinds of bond are examined in naming a mode's motion, so it may also stretch others.", "Stability away from Γ wasn't calculated.", "The remaining notes are on the crystal's structure and ground state.", "The gap in r²SCAN is typically 20 to 30% too narrow, by our tests."], "caution": "Some of these results are doubtful; see the notes after them.", "structure": {"cell": {"a": 9.701, "b": 11.125, "c": 9.554}, "sites": [["La", "4a", 0, 0, 0], ["La", "4a", 0, 0, 0.3452], ["La", "8b", 0.25, 0.25, 0.417], ["La", "8d", 0.1783, 0, 0.6773], ["Si", "8c", 0, 0.2477, 0.1804], ["O", "8c", 0, 0.1543, 0.5406], ["O", "8d", 0.2424, 0, 0.4273], ["N", "8c", 0, 0.1511, 0.8174], ["N", "16e", 0.1403, 0.1514, 0.1787]], "relaxed_in": "r²SCAN", "starting_structure": "a calculated one from the Materials Project"}, "values": {"lines_allowed_by_symmetry": 51, "strongest_line_cm-1": 195, "strongest_line_percent_of_area": 11, "strongest_line_efficiency_1e-9_per_cm_per_sr": 110, "total_efficiency_1e-9_per_cm_per_sr": 1100, "lines": [{"frequency_cm-1": 45, "symmetry": "A2", "area_percent_of_strongest": null, "kinetic_energy_and_motion": "La 98%"}, {"frequency_cm-1": 55, "symmetry": "B1", "area_percent_of_strongest": 82, "kinetic_energy_and_motion": "La 77%, N 19%"}, {"frequency_cm-1": 56, "symmetry": "B2", "area_percent_of_strongest": 31, "kinetic_energy_and_motion": "La 75%, O 21%; stretches La–O"}, {"frequency_cm-1": 65, "symmetry": "B2", "area_percent_of_strongest": 18, "kinetic_energy_and_motion": "La 82%, O 16%; stretches La–O"}, {"frequency_cm-1": 85, "symmetry": "A1", "area_percent_of_strongest": 66, "kinetic_energy_and_motion": "La 91%"}, {"frequency_cm-1": 89, "symmetry": "B1", "area_percent_of_strongest": 18, "kinetic_energy_and_motion": "La 89%"}, {"frequency_cm-1": 107, "symmetry": "B1", "area_percent_of_strongest": "<1", "kinetic_energy_and_motion": "La 98%"}, {"frequency_cm-1": 120, "symmetry": "B2", "area_percent_of_strongest": 3, "kinetic_energy_and_motion": "La 100%"}, {"frequency_cm-1": 128, "symmetry": "A2", "area_percent_of_strongest": 3, "kinetic_energy_and_motion": "La 76%"}, {"frequency_cm-1": 131, "symmetry": "B2", "area_percent_of_strongest": 2, "kinetic_energy_and_motion": "La 89%"}, {"frequency_cm-1": 136, "symmetry": "B1", "area_percent_of_strongest": 12, "kinetic_energy_and_motion": "La 49%, N 39%; stretches La–N"}, {"frequency_cm-1": 142, "symmetry": "A1", "area_percent_of_strongest": 8, "kinetic_energy_and_motion": "La 100%"}, {"frequency_cm-1": 148, "symmetry": "A2", "area_percent_of_strongest": 19, "kinetic_energy_and_motion": "N 67%, O 24%; turns SiON₃ groups"}, {"frequency_cm-1": 164, "symmetry": "B1", "area_percent_of_strongest": 14, "kinetic_energy_and_motion": "O 36%, La 31%, N 25%; stretches La–O and La–N"}, {"frequency_cm-1": 174, "symmetry": "A1", "area_percent_of_strongest": 30, "kinetic_energy_and_motion": "La 97%"}, {"frequency_cm-1": 174, "symmetry": "A2", "area_percent_of_strongest": 82, "kinetic_energy_and_motion": "O 62%, N 18%; stretches La–O"}, {"frequency_cm-1": 179, "symmetry": "B1", "area_percent_of_strongest": 13, "kinetic_energy_and_motion": "La 92%"}, {"frequency_cm-1": 180, "symmetry": "A1", "area_percent_of_strongest": 30, "kinetic_energy_and_motion": "N 44%, La 32%; stretches La–N"}, {"frequency_cm-1": 184, "symmetry": "A2", "area_percent_of_strongest": 38, "kinetic_energy_and_motion": "O 61%, N 31%; stretches La–O and La–N"}, {"frequency_cm-1": 188, "symmetry": "A1", "area_percent_of_strongest": 23, "kinetic_energy_and_motion": "La 59%, O 18%"}, {"frequency_cm-1": 195, "symmetry": "B2", "area_percent_of_strongest": 100, "kinetic_energy_and_motion": "N 66%, Si 17%; shifts SiON₃ groups"}, {"frequency_cm-1": 207, "symmetry": "A1", "area_percent_of_strongest": 17, "kinetic_energy_and_motion": "O 36%, N 35%, La 26%; turns SiON₃ groups"}, {"frequency_cm-1": 218, "symmetry": "B1", "area_percent_of_strongest": 2, "kinetic_energy_and_motion": "N 89%; turns SiON₃ groups"}, {"frequency_cm-1": 223, "symmetry": "B2", "area_percent_of_strongest": 1, "kinetic_energy_and_motion": "La 44%, N 29%, O 22%; stretches La–N"}, {"frequency_cm-1": 238, "symmetry": "B2", "area_percent_of_strongest": 2, "kinetic_energy_and_motion": "O 60%, La 15%; stretches La–O"}, {"frequency_cm-1": 250, "symmetry": "B1", "area_percent_of_strongest": "<1", "kinetic_energy_and_motion": "La 73%"}, {"frequency_cm-1": 278, "symmetry": "B2", "area_percent_of_strongest": 5, "kinetic_energy_and_motion": "N 47%, O 41%; turns SiON₃ groups"}, {"frequency_cm-1": 304, "symmetry": "B1", "area_percent_of_strongest": 35, "kinetic_energy_and_motion": "N 78%, O 21%; bends SiON₃ groups"}, {"frequency_cm-1": 307, "symmetry": "A2", "area_percent_of_strongest": 3, "kinetic_energy_and_motion": "N 80%, Si 15%; turns SiON₃ groups"}, {"frequency_cm-1": 312, "symmetry": "A1", "area_percent_of_strongest": 52, "kinetic_energy_and_motion": "N 43%, O 25%, Si 23%; shifts SiON₃ groups"}, {"frequency_cm-1": 335, "symmetry": "B1", "area_percent_of_strongest": 2, "kinetic_energy_and_motion": "O 93%; stretches La–O"}, {"frequency_cm-1": 337, "symmetry": "A1", "area_percent_of_strongest": 7, "kinetic_energy_and_motion": "O 97%; stretches La–O"}, {"frequency_cm-1": 370, "symmetry": "B2", "area_percent_of_strongest": 8, "kinetic_energy_and_motion": "N 70%, O 29%; bends SiON₃ groups"}, {"frequency_cm-1": 391, "symmetry": "A1", "area_percent_of_strongest": 3, "kinetic_energy_and_motion": "O 86%; stretches La–O"}, {"frequency_cm-1": 404, "symmetry": "B1", "area_percent_of_strongest": 1, "kinetic_energy_and_motion": "O 86%; stretches La–O"}, {"frequency_cm-1": 430, "symmetry": "A2", "area_percent_of_strongest": "<1", "kinetic_energy_and_motion": "N 65%, O 33%; bends SiON₃ groups"}, {"frequency_cm-1": 492, "symmetry": "A1", "area_percent_of_strongest": 49, "kinetic_energy_and_motion": "N 67%, O 26%; bends SiON₃ groups"}, {"frequency_cm-1": 502, "symmetry": "B2", "area_percent_of_strongest": 7, "kinetic_energy_and_motion": "N 54%, O 25%, Si 19%; bends SiON₃ groups"}, {"frequency_cm-1": 515, "symmetry": "A1", "area_percent_of_strongest": 4, "kinetic_energy_and_motion": "N 52%, Si 33%; bends SiON₃ groups"}, {"frequency_cm-1": 516, "symmetry": "B1", "area_percent_of_strongest": 3, "kinetic_energy_and_motion": "Si 43%, N 37%, O 18%; bends SiON₃ groups"}, {"frequency_cm-1": 524, "symmetry": "A2", "area_percent_of_strongest": 40, "kinetic_energy_and_motion": "N 67%, Si 24%; bends SiON₃ groups"}, {"frequency_cm-1": 528, "symmetry": "B2", "area_percent_of_strongest": 1, "kinetic_energy_and_motion": "N 45%, Si 40%; bends SiON₃ groups"}, {"frequency_cm-1": 566, "symmetry": "A1", "area_percent_of_strongest": 28, "kinetic_energy_and_motion": "N 56%, Si 34%; bends SiON₃ groups"}, {"frequency_cm-1": 670, "symmetry": "B2", "area_percent_of_strongest": 7, "kinetic_energy_and_motion": "O 55%, Si 43%; stretches Si–O"}, {"frequency_cm-1": 680, "symmetry": "A1", "area_percent_of_strongest": 42, "kinetic_energy_and_motion": "O 67%, Si 31%; stretches Si–O"}, {"frequency_cm-1": 773, "symmetry": "A2", "area_percent_of_strongest": 15, "kinetic_energy_and_motion": "N 61%, Si 39%; stretches Si–N antisymmetrically"}, {"frequency_cm-1": 822, "symmetry": "B1", "area_percent_of_strongest": 1, "kinetic_energy_and_motion": "N 71%, Si 27%; stretches Si–N antisymmetrically"}, {"frequency_cm-1": 823, "symmetry": "B2", "area_percent_of_strongest": 6, "kinetic_energy_and_motion": "N 89%; stretches Si–N"}, {"frequency_cm-1": 829, "symmetry": "B2", "area_percent_of_strongest": 2, "kinetic_energy_and_motion": "N 66%, Si 33%; stretches Si–N antisymmetrically"}, {"frequency_cm-1": 832, "symmetry": "A1", "area_percent_of_strongest": 11, "kinetic_energy_and_motion": "N 93%; stretches Si–N symmetrically"}, {"frequency_cm-1": 850, "symmetry": "A1", "area_percent_of_strongest": "<1", "kinetic_energy_and_motion": "N 70%, Si 29%; stretches Si–N antisymmetrically"}], "optical_modes_by_where_symmetry_allows_them": {"Raman": "9A2", "Raman and infrared": "15A1 + 13B1 + 14B2"}, "mean_electronic_permittivity": 6.33}, "ground_state": {"method": "r²SCAN", "program": "dft", "energy_above_hull_meV_per_atom": 26, "magnetic_order": "none"}, "notes_on_the_results": {"notes": ["Its lines under 50 cm⁻¹ aren't counted among the strongest, in the shares or in the efficiencies. They lie close to the laser's own line, and their areas go nearly as the inverse square of an unsure frequency. As calculated, and in percent of the strongest line above 50 cm⁻¹, the area is 61 at 45 cm⁻¹.", "The line at 174 cm⁻¹ is 82% as strong as the strongest, so a small error could make them change places.", "In the vibration at 195 cm⁻¹, with the largest move of an atom taken as 0.1 Å, the first-order changes of length include −0.08 to +0.08 Å for La–N (2.42 to 2.83 Å long, and changing most at 2.74) and −0.06 to +0.06 Å for La–O (2.47 to 2.90 Å long, and changing most at 2.54).", "For the three strongest lines above 50 cm⁻¹, the sites with at least 15% of the kinetic energy are: N2 (61%) and Si (17%) in the B2 line at 195 cm⁻¹; O1 (45%) and O2 (17%) in the A2 line at 174 cm⁻¹; La3 (74%) in the B1 line at 55 cm⁻¹. An element's sites are numbered in the structure's order.", "With a least direct gap of only 1.85 eV in r²SCAN, the Raman strengths are rough, and in our test a gap of 1.2 eV gave ZnO the wrong strongest line. They grow fast as a gap narrows, so any error in the gap shows in them, and a laser of 2.33 eV that is near the real gap, or above it, gives other strengths, by resonance.", "Polar modes are given at their transverse frequencies, with only the Raman area that is scattered within about 15 cm⁻¹ of those. Their longitudinal and oblique waves scatter at other frequencies, up to 912 cm⁻¹, and are left out of the lines, the total and the shares."]}, "run_times": {"this_property": ["r²SCAN DFPT Γ-point phonons, permittivity and Born charges with their ground state (18 atoms, 4×4×4 k-mesh, further k-points of its own for the field's response): 3.4 min on 4 vCPUs (Intel Xeon 6975P-C).", "r²SCAN DFPT Γ-point phonons with their ground state (18 atoms, 245 k-points): 2.8 min on 16 vCPUs (Intel Xeon).", "r²SCAN DFPT Raman tensors and χ⁽²⁾ with their ground state (18 atoms, 4×4×4 k-mesh, further k-points of its own for the field's response): 1.9 min on 16 vCPUs (AMD EPYC).", "Together these used 90 vCPU-minutes."]}}